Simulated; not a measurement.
{"formula": "LuNiGe2", "space_group": "Cmcm", "property": "electron–phonon coupling and superconductivity", "method": {"name": "Harmonic phonons and their coupling to the electrons by linear response in r²SCAN, without spin–orbit coupling, and then the isotropic Eliashberg equations, with an assumed μ* of 0.13, the conventional value (arXiv:cond-mat/9604124), which we take at the phonons' root mean square energy", "program": "dft", "known_error": "In our tests on 39 superconductors it gave 0.3 to 5.5 times the measured transition temperature, and typically 1.3 times, on 20 its λ was typically 1.5 times the value inferred from experiment, and a few metals that hardly superconduct, or don't, got transitions of up to 12 K."}, "notes": ["The mesh of phonons stands for a supercell 12 Å wide. The electrons' smearing of 0.4 eV, with which the phonons were calculated, can hide a weak charge-density wave. For the sums over the Fermi surface, the phonons and their coupling were interpolated onto a much denser mesh.", "In our test, V and two compounds of Ni got three to five times their measured transitions, and other crystals that are rich in V, Cr or Ni may too.", "Our own script gets the gap at 0 K, which is Δ and not 2Δ, from the isotropic transition by Mitrović's fit, the coherence length from that gap, and the penetration depth from λ and the plasma energy, as means over directions for a crystal without defects.", "The remaining notes are on the crystal's structure and ground state.", "A real form can lie above another if it is made at high pressure or temperature. DFT can also misrank two forms, as r²SCAN puts rutile above anatase, and hcp Co above bcc."], "caution": "Some of these results are doubtful; see the notes after them.", "values": {"electron_phonon_coupling_lambda": 0.51, "lambda_by_the_element_that_moves": {"Lu": 0.18, "Ni": 0.09, "Ge": 0.23}, "three_lowest_branches_share_of_lambda_percent": 27, "most_strongly_coupled_share_of_the_zone_that_gives_half_of_lambda_percent": 34, "superconducting_temperature_K": 0.89, "superconducting_temperature_at_other_mu_star_K": {"0.10": 1.5, "0.16": 0.47}, "superconducting_temperature_anisotropic_K": 1.1, "superconducting_temperature_by_mcmillans_formula_K": 1.0, "superconducting_temperature_by_allen_and_dynes_formula_K": 1.1, "superconducting_gap_meV": 0.14, "gap_spread_percent": 89, "london_penetration_depth_nm": 51, "coherence_length_nm": 660, "sommerfeld_coefficient_with_phonon_enhancement_mJ_per_K2_per_mol_of_formula_units": 5.1, "states_of_both_spins_at_fermi_level_per_eV_per_atom": 0.36, "plasma_energy_eV": 4.8, "root_mean_square_fermi_speed_1e6_m_per_s": 0.64, "coupling_weighted_logarithmic_mean_phonon_energy_meV": 12, "coupling_weighted_root_mean_square_phonon_energy_meV": 16, "lambda_times_mean_square_phonon_energy_meV2": 120, "phonon_energy_below_which_half_of_lambda_lies_meV": 12, "highest_phonon_energy_meV": 38}, "structure": {"cell": {"a": 3.949, "b": 16.888, "c": 4.057}, "sites": [["Lu", "4c", 0, 0.107, 0.25], ["Ni", "4c", 0, 0.3252, 0.25], ["Ge", "4c", 0, 0.459, 0.25], ["Ge", "4c", 0, 0.7482, 0.25]], "relaxed_in": "r²SCAN", "starting_structure": "a calculated one from the Materials Project"}, "ground_state": {"method": "r²SCAN", "program": "dft", "energy_above_hull_meV_per_atom": 27, "magnetic_order": "none"}, "notes_on_the_results": {"notes": ["The anisotropic transition temperature is from equations that let the gap vary over the Fermi surface, and follow the density of states away from the Fermi level. At a quarter of that temperature, the middle 90% of the states at the Fermi level have gaps of 0.07 to 0.20 meV, a spread of 89% of their mean. Those gaps fall into two groups, with about 10% of the states near 0.07 and the rest near 0.16 meV.", "The isotropic gap and coherence length may be far off in a crystal with two groups of gaps.", "With an eighth of the points on the mesh for the Fermi surface, λ comes out within 1%, and the transition within 0.1 K. The full mesh's density of states is within 3% of the converged one. The phonons' own mesh wasn't refined. The phonons were calculated directly at none of the wavevectors that would double the primitive cell, so an instability there could be missed.", "The remaining notes are on the crystal's structure and ground state.", "The crystal lies 27 meV per atom above another structure of this formula, a measured one (COD 4310640) in space group Immm."]}, "run_times": {"this_property": ["r²SCAN single point, 2 runs (8 atoms): 16 s (72 k-points) and 49 s (630 k-points) on 4 vCPUs (Intel Xeon).", "r²SCAN relaxation (8 atoms, 320 k-points, 6 steps): 19 s on 16 vCPUs (Intel Xeon).", "r²SCAN DFPT electron–phonon coupling with its ground state, Boltzmann resistivity and Eliashberg equations (8 atoms, 405 k-points, 15-point q-mesh, 7,680-point fine k- and q-mesh): 20 min on 60 vCPUs (Intel Xeon).", "Together these used 21 vCPU-hours."]}}